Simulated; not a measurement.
{"formula": "Ag2MgSnSe4", "space_group": "I-42m", "property": "band gap", "method": {"name": "HSE06, without phonons or spin–orbit coupling, but for the values that name the coupling", "program": "dft", "known_error": "In our tests on 80 compounds of Cu or Ag, HSE06 missed the measured gap by 0.35 eV on average, and was usually too narrow."}, "notes": ["The change that spin–orbit coupling makes to the gap is from HSE06 made self-consistent with it."], "caution": "The crystal's structure or ground state is in some doubt; see the notes after the results.", "structure": {"cell": {"a": 5.906, "c": 12.373}, "sites": [["Ag", "4d", 0, 0.5, 0.25], ["Mg", "2a", 0, 0, 0], ["Sn", "2b", 0, 0, 0.5], ["Se", "8i", 0.2475, 0.2475, 0.3788]], "relaxed_in": "r²SCAN+rVV10", "starting_structure": "a calculated one, made by putting other elements into a structure from the Materials Project or the Crystallography Open Database and relaxing it with the learned potential PET-OMat"}, "values": {"band_gap_eV": 1.02, "gap_type": "direct", "valence_top_at": "Γ", "conduction_bottom_at": "Γ", "least_direct_gap_eV": 1.02, "band_gap_with_spin_orbit_eV": 0.94, "least_direct_gap_with_spin_orbit_eV": 0.94}, "ground_state": {"method": "r²SCAN+rVV10", "program": "dft", "energy_above_hull_meV_per_atom": 32, "band_gap_eV": 0.44, "band_gap_with_spin_orbit_eV": 0.39, "magnetic_order": "none"}, "notes_on_the_results": {"notes": ["The remaining notes are on the crystal's structure and ground state.", "Another structure of this formula, one from Alexandria in space group I-4, lies 13 meV per atom below the crystal."]}, "run_times": {"this_property": ["HSE06 single point with band energies (8 atoms, 75 k-points, bands at 1 k-point): 24 s on 16 vCPUs (AMD EPYC).", "HSE06 single point (8 atoms, 16 k-points): 6 s on 16 vCPUs (AMD EPYC).", "HSE06+SOC single point (8 atoms, 16 k-points): 44 s on 16 vCPUs (AMD EPYC).", "Together these used 20 vCPU-minutes."]}}